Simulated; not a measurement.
{"material": "amorphous GeZnO₃ on 4H-SiC", "family": "amorphous insulators on GaN and silicon carbide", "design": {"channel": "4H-SiC", "host": "Ge", "guest": "Zn", "share": 0.5, "nitrogen": 0}, "what": "one cell of amorphous GeZnO₃", "formula": "Zn25Ge25O75", "method": "Quenched from the melt with the learned potential PET-MAD, which also gave the vibrations, and relaxed with its cell in r²SCAN (our DFT code). The gap with vibrations is from one snapshot, so its difference from the gap at rest is noisy. A gap is at Γ. It passes over one filled level for every 20 anions, and up to as many empty ones that are spread over fewer than ten atoms. The optical permittivity is from r²SCAN in VASP.", "check_against_measurements": {"summary": "Barriers for holes were compared with 18 photoemission values from three groups, mostly of simple oxides on GaN. A change of insulator within one group's values was 0.63 eV off, against 1.03 eV for predicting no change, but among the metal oxides alone it was hardly better than predicting no change. Barriers for electrons failed the same check (1.6 eV off, no better than no change), and oxynitrides, the interface's own dipole and the other properties are unchecked.", "properties": {"barrier for holes": {"bar": "missed, with an error in a change of 0.63 eV, where 0.5 was allowed and predicting no change gives 1.03", "least_change_taken_as_resolved": "0.65 eV"}}, "failed": {"barrier for electrons": "an error in a change of 1.63 eV, against a bar of 0.50 and 1.60 for predicting no change"}}, "known_limit": "Against 12 measured cases on GaN and SiC, ten of this method's conduction edges were within about 0.8 eV, as often high as low. MgO's was about 3 eV too low, and that of an oxide of Al and Ti 1.5 eV too high. So a change in the barrier for electrons between insulators was no better than predicting none.", "caveats": ["By our own rule, a cell is partly crystallised if its cations' strongest Bragg peak is over half a perfect crystal's. Glassy ones have 0.15 to 0.4 of it, and some lie between.", "The hybrid's gaps of these glasses can miss those of real films by about 2 eV either way. Silica's is 9.9 eV against a measured 8.9 (Afanas'ev and Stesmans, 2000), and MgO's barriers on GaN are 2.3 eV for holes and 0.1 for electrons, against a measured 1.2 and 2.8 (Supardan and colleagues, 2019)."], "quench_ps": 14.7, "partly_crystallised": false, "density_g_cm3": 4.41, "optical_permittivity_zz": 3.138, "gap_ev": {"r2scan": 2.393, "hse06": 3.66, "dielectric_dependent_pbe0": 5.096, "dielectric_dependent_pbe0_with_vibrations": 4.694}, "cations": {"Ge": {"anions_around": 4.16, "median_bond_angstrom": 1.762}, "Zn": {"anions_around": 4.04, "median_bond_angstrom": 1.981}}, "largest_force_left_ev_angstrom": 0.027, "structure_from_learned_potential": {"lattice_angstrom": [[12.041, 0.0, 0.0], [0.0, 12.041, 0.0], [0.0, 0.0, 12.041]], "sites_fractional": [["Zn", 0.4438, 0.1675, 0.4511], ["O", 0.2811, 0.5127, 0.1614], ["O", 0.0897, 0.2334, 0.361], ["O", 0.8159, 0.2068, 0.0432], ["O", 0.9519, 0.6694, 0.8258], ["O", 0.7842, 0.6328, 0.4209], ["O", 0.5957, 0.9345, 0.7286], ["Zn", 0.4636, 0.8485, 0.7769], ["O", 0.3037, 0.8154, 0.3155], ["O", 0.944, 0.3154, 0.2134], ["O", 0.4175, 0.2988, 0.5681], ["O", 0.6704, 0.1165, 0.5999], ["O", 0.9305, 0.019, 0.1967], ["O", 0.5543, 0.8077, 0.1123], ["Ge", 0.1809, 0.137, 0.8519], ["O", 0.7879, 0.5295, 0.6403], ["Zn", 0.0006, 0.7213, 0.0804], ["Ge", 0.1962, 0.8055, 0.1874], ["Zn", 0.4989, 0.0674, 0.1782], ["Zn", 0.7812, 0.798, 0.3979], ["O", 0.2497, 0.1573, 0.7265], ["Zn", 0.9877, 0.5248, 0.8807], ["Zn", 0.2612, 0.2765, 0.6141], ["Ge", 0.2873, 0.771, 0.4542], ["Zn", 0.7657, 0.4064, 0.7381], ["Zn", 0.1016, 0.9963, 0.0686], ["Ge", 0.2095, 0.2471, 0.0732], ["O", 0.3813, 0.9657, 0.1318], ["O", 0.1612, 0.006, 0.9119], ["Ge", 0.8065, 0.347, 0.9942], ["Ge", 0.2049, 0.5099, 0.0367], ["Ge", 0.8359, 0.7384, 0.8877], ["O", 0.6624, 0.3232, 0.9745], ["O", 0.3036, 0.2779, 0.1795], ["Zn", 0.878, 0.5375, 0.5039], ["Zn", 0.9842, 0.4603, 0.1392], ["Ge", 0.6389, 0.7626, 0.2186], ["O", 0.6789, 0.255, 0.2151], ["O", 0.5329, 0.5393, 0.4232], ["O", 0.8532, 0.2895, 0.6765], ["Zn", 0.4444, 0.2014, 0.9175], ["O", 0.827, 0.8775, 0.8606], ["Ge", 0.7246, 0.6534, 0.6813], ["O", 0.1466, 0.3739, 0.0334], ["Zn", 0.778, 0.9836, 0.2269], ["O", 0.4144, 0.6777, 0.7533], ["Ge", 0.8991, 0.2583, 0.546], ["O", 0.1073, 0.1529, 0.1088], ["O", 0.6139, 0.4191, 0.7666], ["O", 0.2319, 0.885, 0.5265], ["Zn", 0.7241, 0.5804, 0.0595], ["Ge", 0.2797, 0.6367, 0.8043], ["O", 0.8107, 0.7627, 0.6352], ["Ge", 0.0065, 0.35, 0.3386], ["Ge", 0.5682, 0.4268, 0.9079], ["O", 0.065, 0.5648, 0.0326], ["O", 0.6606, 0.6172, 0.2035], ["O", 0.2496, 0.1401, 0.5055], ["O", 0.8537, 0.9866, 0.5957], ["Zn", 0.9475, 0.1685, 0.1564], ["O", 0.9416, 0.8408, 0.4176], ["O", 0.0607, 0.4419, 0.7648], ["Ge", 0.6656, 0.1842, 0.0874], ["Zn", 0.016, 0.9403, 0.3038], ["O", 0.0351, 0.8541, 0.6478], ["O", 0.1617, 0.3856, 0.5595], ["O", 0.2834, 0.5527, 0.9236], ["O", 0.6637, 0.0475, 0.141], ["Ge", 0.4595, 0.6389, 0.612], ["Ge", 0.1177, 0.4948, 0.6397], ["O", 0.9253, 0.3777, 0.4609], ["O", 0.7203, 0.6658, 0.8275], ["O", 0.4423, 0.3604, 0.8788], ["O", 0.5162, 0.1666, 0.7713], ["O", 0.5968, 0.6818, 0.6238], ["Zn", 0.3157, 0.9824, 0.2912], ["O", 0.4113, 0.7442, 0.5274], ["O", 0.5382, 0.3087, 0.405], ["Ge", 0.9733, 0.9186, 0.5359], ["O", 0.2111, 0.6501, 0.4615], ["Zn", 0.3054, 0.024, 0.6166], ["O", 0.8294, 0.1748, 0.4511], ["O", 0.0158, 0.5831, 0.579], ["Zn", 0.1956, 0.8358, 0.6758], ["O", 0.0502, 0.4806, 0.2928], ["O", 0.4992, 0.4102, 0.1972], ["O", 0.232, 0.5724, 0.6847], ["Zn", 0.9872, 0.2973, 0.7745], ["O", 0.2806, 0.1945, 0.9547], ["Zn", 0.4889, 0.3242, 0.7137], ["O", 0.3081, 0.7469, 0.1098], ["O", 0.0554, 0.2014, 0.8703], ["Ge", 0.1108, 0.1492, 0.4773], ["O", 0.3385, 0.4184, 0.3733], ["O", 0.4091, 0.8439, 0.9308], ["Ge", 0.4174, 0.8382, 0.0744], ["O", 0.047, 0.0196, 0.4528], ["O", 0.4563, 0.0545, 0.5685], ["O", 0.4258, 0.0879, 0.318], ["O", 0.8717, 0.392, 0.8719], ["O", 0.1638, 0.9477, 0.2328], ["O", 0.592, 0.5433, 0.9815], ["O", 0.3231, 0.9217, 0.7385], ["O", 0.8342, 0.4595, 0.08], ["Ge", 0.4518, 0.4203, 0.4721], ["Ge", 0.5537, 0.0649, 0.6742], ["O", 0.5237, 0.1727, 0.0507], ["Zn", 0.1261, 0.607, 0.3458], ["Ge", 0.6574, 0.5868, 0.3574], ["O", 0.7692, 0.8236, 0.2267], ["Ge", 0.7583, 0.0565, 0.502], ["O", 0.1095, 0.8361, 0.0592], ["O", 0.7302, 0.967, 0.3959], ["O", 0.4312, 0.4976, 0.6011], ["Zn", 0.9677, 0.7084, 0.6708], ["O", 0.0261, 0.1973, 0.5868], ["O", 0.7093, 0.4481, 0.3277], ["Zn", 0.2561, 0.8838, 0.8915], ["Zn", 0.7605, 0.8999, 0.7201], ["Ge", 0.6069, 0.3573, 0.2838], ["O", 0.1929, 0.7508, 0.8175], ["O", 0.849, 0.6923, 0.0266], ["Ge", 0.3574, 0.4052, 0.2294], ["O", 0.0916, 0.7105, 0.2297], ["O", 0.6091, 0.7396, 0.3612]]}, "structure_after_r2scan": {"lattice_angstrom": [[11.9, -0.082, -0.047], [-0.082, 12.335, 0.099], [-0.047, 0.099, 11.929]], "sites_fractional": [["Zn", 0.4409, 0.1738, 0.4494], ["O", 0.2763, 0.5118, 0.1622], ["O", 0.0903, 0.2349, 0.3614], ["O", 0.8115, 0.212, 0.0452], ["O", 0.9543, 0.6681, 0.8233], ["O", 0.7894, 0.6285, 0.4177], ["O", 0.5975, 0.9346, 0.7248], ["Zn", 0.4656, 0.8471, 0.7728], ["O", 0.3049, 0.8127, 0.3111], ["O", 0.9448, 0.3155, 0.2103], ["O", 0.4151, 0.3036, 0.5698], ["O", 0.6787, 0.1157, 0.604], ["O", 0.9307, 0.0235, 0.1965], ["O", 0.5561, 0.8061, 0.1118], ["Ge", 0.182, 0.1356, 0.8539], ["O", 0.7896, 0.5285, 0.639], ["Zn", 0.9966, 0.7187, 0.0838], ["Ge", 0.193, 0.8062, 0.1847], ["Zn", 0.4963, 0.0689, 0.1824], ["Zn", 0.7819, 0.793, 0.4043], ["O", 0.2558, 0.1562, 0.7298], ["Zn", 0.9854, 0.5264, 0.8809], ["Zn", 0.2577, 0.2758, 0.6197], ["Ge", 0.2861, 0.7694, 0.4516], ["Zn", 0.7672, 0.4059, 0.7372], ["Zn", 0.0985, 0.997, 0.0702], ["Ge", 0.2087, 0.2484, 0.0724], ["O", 0.3844, 0.9632, 0.134], ["O", 0.1636, 0.0061, 0.9139], ["Ge", 0.8012, 0.3501, 0.9971], ["Ge", 0.2015, 0.5062, 0.0347], ["Ge", 0.8376, 0.7333, 0.8849], ["O", 0.6568, 0.3289, 0.9741], ["O", 0.3001, 0.2818, 0.1825], ["Zn", 0.8805, 0.5309, 0.5006], ["Zn", 0.974, 0.4669, 0.1438], ["Ge", 0.6428, 0.7621, 0.219], ["O", 0.6755, 0.2577, 0.2191], ["O", 0.5334, 0.5378, 0.4217], ["O", 0.8574, 0.2928, 0.6794], ["Zn", 0.4455, 0.2003, 0.9169], ["O", 0.8269, 0.869, 0.8582], ["Ge", 0.7259, 0.6489, 0.6768], ["O", 0.15, 0.3714, 0.0232], ["Zn", 0.7782, 0.9822, 0.232], ["O", 0.4171, 0.6799, 0.7543], ["Ge", 0.9021, 0.2567, 0.5501], ["O", 0.1067, 0.1531, 0.1079], ["O", 0.6128, 0.4187, 0.7622], ["O", 0.23, 0.8813, 0.52], ["Zn", 0.7146, 0.5791, 0.0552], ["Ge", 0.2803, 0.6421, 0.8074], ["O", 0.8108, 0.759, 0.629], ["Ge", 0.0063, 0.3481, 0.338], ["Ge", 0.5634, 0.4268, 0.9034], ["O", 0.062, 0.5605, 0.0334], ["O", 0.6615, 0.6206, 0.2016], ["O", 0.2504, 0.142, 0.5076], ["O", 0.8569, 0.9828, 0.5981], ["Zn", 0.9481, 0.1706, 0.1568], ["O", 0.942, 0.8431, 0.4181], ["O", 0.0643, 0.4457, 0.7699], ["Ge", 0.6647, 0.1842, 0.0942], ["Zn", 0.015, 0.941, 0.303], ["O", 0.0365, 0.8504, 0.6493], ["O", 0.1646, 0.3889, 0.5665], ["O", 0.284, 0.5544, 0.9245], ["O", 0.6629, 0.0512, 0.1498], ["Ge", 0.4561, 0.6389, 0.6114], ["Ge", 0.1209, 0.497, 0.6422], ["O", 0.9254, 0.3738, 0.4611], ["O", 0.7221, 0.6592, 0.8243], ["O", 0.4388, 0.3553, 0.8738], ["O", 0.5235, 0.1641, 0.7741], ["O", 0.5971, 0.6764, 0.6184], ["Zn", 0.3166, 0.977, 0.2945], ["O", 0.4111, 0.746, 0.5281], ["O", 0.5342, 0.3131, 0.4052], ["Ge", 0.9756, 0.9175, 0.537], ["O", 0.2133, 0.6481, 0.4587], ["Zn", 0.307, 0.0269, 0.6147], ["O", 0.8351, 0.1721, 0.4539], ["O", 0.017, 0.5799, 0.5779], ["Zn", 0.1987, 0.8349, 0.6736], ["O", 0.0486, 0.4783, 0.294], ["O", 0.4973, 0.4126, 0.1943], ["O", 0.2281, 0.5862, 0.6847], ["Zn", 0.9918, 0.304, 0.7838], ["O", 0.282, 0.1927, 0.9578], ["Zn", 0.4915, 0.3168, 0.7132], ["O", 0.3037, 0.7537, 0.1019], ["O", 0.0549, 0.1962, 0.8683], ["Ge", 0.11, 0.1485, 0.477], ["O", 0.3341, 0.4212, 0.3738], ["O", 0.415, 0.8525, 0.9287], ["Ge", 0.4191, 0.8412, 0.0737], ["O", 0.0465, 0.0209, 0.4539], ["O", 0.4592, 0.0623, 0.5684], ["O", 0.4201, 0.0888, 0.3205], ["O", 0.8731, 0.3933, 0.876], ["O", 0.1631, 0.9443, 0.233], ["O", 0.5813, 0.543, 0.975], ["O", 0.3254, 0.9226, 0.733], ["O", 0.8243, 0.4608, 0.0827], ["Ge", 0.4488, 0.4233, 0.4737], ["Ge", 0.5582, 0.0659, 0.6759], ["O", 0.5227, 0.1731, 0.0534], ["Zn", 0.1331, 0.5997, 0.3402], ["Ge", 0.6594, 0.5849, 0.3558], ["O", 0.7732, 0.8255, 0.2286], ["Ge", 0.7621, 0.0552, 0.5038], ["O", 0.0985, 0.839, 0.0618], ["O", 0.7309, 0.9667, 0.3994], ["O", 0.4224, 0.5021, 0.5988], ["Zn", 0.9703, 0.7044, 0.6649], ["O", 0.0302, 0.1963, 0.5892], ["O", 0.71, 0.4499, 0.3246], ["Zn", 0.2598, 0.8897, 0.8887], ["Zn", 0.7609, 0.8945, 0.7161], ["Ge", 0.6052, 0.3603, 0.2832], ["O", 0.1981, 0.7555, 0.8213], ["O", 0.8463, 0.687, 0.0257], ["Ge", 0.3546, 0.407, 0.2296], ["O", 0.0931, 0.7051, 0.2272], ["O", 0.6134, 0.7359, 0.3626]]}, "run_times": ["r²SCAN and HSE06 on the channel's crystal in our DFT code (8 atoms): 8 s on 16 vCPUs (Intel Xeon).", "melt, quench and vibrations of the glass with PET-MAD, 6 runs (125 atoms): 2,520 to 3,848 s each on 4 vCPUs (AMD EPYC).", "r²SCAN relaxation of the glass in our DFT code, 6 runs (125 atoms): 154 to 912 s each on 16 vCPUs (AMD EPYC, Intel Xeon).", "levels of the glass in our DFT code, once with HSE06 and twice with dielectric-dependent PBE0, 6 runs (125 atoms): 476 to 1,098 s each on 16 vCPUs (AMD EPYC, Intel Xeon).", "melt and quench of the insulator on the channel with PET-MAD, 10 runs (295 atoms): 1,031 to 1,804 s each on 16 vCPUs (AMD EPYC, Intel Xeon).", "r²SCAN relaxation of the stack in our DFT code, 10 runs (391 atoms): 221 to 898 s each on 16 vCPUs (AMD EPYC, Intel Xeon)."]}